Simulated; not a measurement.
{"formula": "Cs8Br4Cl3", "space_group": "C2/m", "property": "band gap", "method": {"name": "HSE06, without phonons or spin–orbit coupling", "program": "dft", "known_error": "We have no test on such magnets, and in our tests on 44 magnetic insulators of 3d metals HSE06 missed the measured gap by 0.7 eV on average."}, "notes": ["Whether the gap is direct is judged in the zone of the magnetic cell, which is twice as large as the crystal's primitive cell and folds its bands.", "The remaining notes are on the crystal's structure and ground state.", "r²SCAN+rVV10 can choose the wrong magnetic order, or give one to a crystal that really has none."], "structure": {"cell": {"a": 14.216, "b": 14.216, "c": 10.061, "beta": 135.04}, "sites": [["Cs", "4g", 0, 0.2541, 0], ["Cs", "4h", 0, 0.2481, 0.5], ["Cs", "4i", 0.2522, 0, 0.5081], ["Cs", "4i", 0.2525, 0, 0.9962], ["Br", "2a", 0, 0, 0], ["Br", "2d", 0, 0.5, 0.5], ["Br", "4e", 0.25, 0.25, 0], ["Cl", "2b", 0, 0.5, 0], ["Cl", "4f", 0.25, 0.25, 0.5]], "relaxed_in": "r²SCAN+rVV10", "starting_structure": "a calculated one from the Alexandria database"}, "values": {"band_gap_eV": 0.64, "gap_type": "indirect", "least_direct_gap_eV": 0.83}, "ground_state": {"method": "r²SCAN+rVV10", "program": "dft", "energy_above_hull_meV_per_atom": 56, "band_gap_eV": 0.63, "magnetic_order": "antiferromagnetic"}, "notes_on_the_results": {"notes": ["The remaining notes are on the crystal's structure and ground state.", "Each spin is spread over several atoms or lies between them. The spin density's absolute value adds up to 0.97 μB per formula unit, and the moments within atomic spheres, without their signs, to 0.12. The state that counts as parallel spins has a net moment of 1.00 μB per formula unit."]}, "run_times": {"this_property": ["HSE06 single point with band energies (30 atoms, 4 k-points, bands at 3 k-points, spin-polarised): 43 s on 32 vCPUs (Intel Xeon)."]}}